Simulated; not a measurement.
{"formula": "AuSb2As", "space_group": "Pmm2", "property": "Bader charges", "method": {"name": "r²SCAN, with Bader's analysis of the density", "program": "our DFT code", "known_error": "In our tests on over 100 crystals, our DFT code's and VASP's mean charges of an element differed by 0.01 e in the median, and by about 0.3 e at most, in perchlorates, where our DFT code's match a calculation with all the electrons."}, "notes": ["A Bader charge is not an oxidation state: in a salt it's usually smaller, and in an alloy it also counts how the atoms share the space.", "Our own script averages the atoms' charges, and gives any maximum of the density on a bond between two like atoms of a non-metal or metalloid to those atoms.", "Electrons between the atoms, as in an electride, count as an atom's unless the density has a maximum there.", "The values leave out spin–orbit coupling."], "values": {"mean_charges_e": {"Au": -0.54, "Sb": 0.51, "As": -0.48}, "mean_basin_volumes_Å3": {"Au": 24.6, "Sb": 23.9, "As": 23.5}}, "structure": {"cell": {"a": 3.942, "b": 5.712, "c": 4.262}, "sites": [["Au", "1a", 0, 0, 0], ["Sb", "1b", 0, 0.5, 0.032], ["Sb", "1c", 0.5, 0, 0.5026], ["As", "1d", 0.5, 0.5, 0.4561]], "relaxed_in": "r²SCAN", "starting_structure": "a calculated one from the Alexandria database"}, "ground_state": {"method": "r²SCAN", "program": "our DFT code", "energy_above_hull_meV_per_atom": 40, "magnetic_order": "none"}, "run_times": {"this_property": ["Our DFT code, r²SCAN single point with Bader charges (4 atoms, 2,112 k-points): 43 s on 4 vCPUs (AMD EPYC)."]}}